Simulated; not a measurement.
{"formula": "Na2PbVCl8", "space_group": "P2/m", "property": "band gap", "method": {"name": "HSE06, without phonons or spin–orbit coupling, but for the values that name the coupling", "program": "dft", "known_error": "In our tests on 44 magnetic insulators of 3d metals, HSE06 missed the measured gap, mostly an edge of absorption, by 0.7 eV on average, and was usually too wide."}, "notes": ["Whether the gap is direct is judged in the zone of the magnetic cell, which is twice as large as the crystal's primitive cell and folds its bands.", "HSE06 can hold up moments and open a false gap in a compound that is really a metal, as many with one d electron or a mixed valence are.", "That is with the moments along c, and is only an estimate, since a magnet's band edges may be other states in the two methods.", "The remaining notes are on the crystal's structure and ground state.", "r²SCAN+U+rVV10 can choose the wrong magnetic order, or give one to a crystal that really has none."], "values": {"band_gap_eV": 0.73, "gap_type": "direct", "least_direct_gap_eV": 0.73, "band_gap_with_spin_orbit_eV": 0.73, "sizes_of_the_largest_moments_within_atomic_spheres_μB": {"V": 1.62, "Pb": 0.14, "Cl": 0.12}}, "structure": {"cell": {"a": 5.963, "b": 7.969, "c": 6.316, "beta": 91.81}, "sites": [["Na", "2i", 0, 0.2666, 0], ["Pb", "1g", 0.5, 0, 0.5], ["V", "1h", 0.5, 0.5, 0.5], ["Cl", "2m", 0.2235, 0, 0.1599], ["Cl", "2n", 0.2707, 0.5, 0.1926], ["Cl", "4o", 0.2743, 0.2849, 0.6467]], "relaxed_in": "r²SCAN+U+rVV10 (U = 1 eV on V)", "starting_structure": "a calculated one from the Alexandria database"}, "ground_state": {"method": "r²SCAN+U+rVV10", "program": "dft", "energy_above_hull_meV_per_atom": 62, "band_gap_eV": 0.21, "band_gap_with_spin_orbit_eV": 0.22, "magnetic_order": "antiferromagnetic"}, "notes_on_the_results": {"notes": ["Spin–orbit coupling doesn't change the gap in r²SCAN+U+rVV10 on this structure, and so is taken not to change HSE06's.", "The coupling changes the ground state's gap by at most a third, and on average narrows its direct gaps by under a third of the least one, so the bands are taken not to be inverted by it."]}, "run_times": {"this_property": ["HSE06 single point with band energies, 3 runs (24 atoms, 16 k-points, spin-polarised): from 37 s (bands at 7 k-points) to 39 s (bands at 8 k-points) on 32 vCPUs (AMD EPYC), summing to 1.9 min.", "PBEsol+U single point, 2 runs (24 atoms, 4 k-points, spin-polarised): 7 s each on 4 vCPUs (AMD EPYC).", "PBEsol+U search for the lowest filling of the orbitals (24 atoms, 4 k-points, spin-polarised, light settings): 28 s on 4 vCPUs (AMD EPYC).", "Together these used 64 vCPU-minutes."]}}